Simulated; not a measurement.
{"formula": "Rb3La2PaS6", "space_group": "C2/m", "property": "magnetic ground state among collinear orders", "method": {"name": "r²SCAN+rVV10", "program": "dft", "known_error": "On compounds of Ce, Yb and the actinides in our tests, it told rightly whether a magnet has a net moment or is an antiferromagnet in 29 of 41, and gave moments to 30 of 43 that have no magnetic order. Its competing phases and elements may have used any of our builds. Put on one zero, their energies agreed within 0.13 meV per atom in nine of ten, but about one magnetic run in fifty ended in another state."}, "notes": ["The moments are spins alone, and a site's is that within a sphere whose radius is about 0.4 of its atom's shortest bond.", "The values with spin–orbit coupling rest on a further run, with no atom moved and the spins started along c. All the others leave it out.", "Few compounds of Pa have been made, so a missing competing phase is likelier than usual.", "A partly filled 5f shell has several states in r²SCAN, and a calculation can end in one that is up to 0.1 eV per atom above the lowest, with another gap and another ranking of the magnetic orders.", "The moments on protactinium are the spins alone, without the orbital moment, which opposes the spin and is usually as large or larger. The real moments on protactinium, and their order, may be quite different, or they may vanish.", "r²SCAN puts the filled 5f levels of protactinium too high and the empty ones too low, which can close a gap.", "r²SCAN+rVV10 can give a metal moments that are too large, or that the real one lacks, and can choose the wrong order."], "caution": "Some of these results are doubtful; see the notes after them.", "values": {"magnetic_order": "antiferromagnetic", "kind_of_order_is_decided_in_this_method": true, "net_moment_μB_per_formula_unit": 0.0, "site_moments_μB": {"La": [0.05, -0.05], "Pa": [1.11, -1.11]}, "with_spin_orbit": {"sizes_of_spin_moments_μB": {"Pa": 0.98}}, "without_it_on_the_same_k_points": {"sizes_of_spin_moments_μB": {"Pa": 1.11}}, "list_of_orders": [{"order": "the ground state's order (spins opposed in none of the Pa–Pa pairs at 7.31 Å and all at 8.00 Å)", "energy_meV_per_magnetic_atom": -7.7}, {"order": "spins opposed in 2/3 of the Pa–Pa pairs at 7.31 Å and all at 8.00 Å", "energy_meV_per_magnetic_atom": -4.4}, {"order": "spins opposed in 2/3 of the Pa–Pa pairs at 7.31 Å and none at 8.00 Å", "energy_meV_per_magnetic_atom": -3.5}, {"order": "parallel spins", "energy_meV_per_magnetic_atom": 0}]}, "structure": {"cell": {"a": 7.304, "b": 12.665, "c": 7.995, "beta": 107.76}, "sites": [["Rb", "2a", 0, 0, 0], ["Rb", "4g", 0, 0.3301, 0], ["La", "4h", 0, 0.1654, 0.5], ["Pa", "2d", 0, 0.5, 0.5], ["S", "4i", 0.2484, 0, 0.7027], ["S", "8j", 0.2264, 0.3394, 0.7006]], "relaxed_in": "r²SCAN+rVV10", "starting_structure": "a calculated one from the Alexandria database"}, "ground_state": {"method": "r²SCAN+rVV10", "program": "dft", "energy_above_hull_meV_per_atom": 33}, "notes_on_the_results": {"notes": ["By their coarse meshes of k-points, the list's energies can be several meV off.", "Spins are parallel out to 7.31 Å, and opposed in all of the Pa–Pa pairs at 8.00 Å and in all at 9.04 Å. The spins form alternating (001) layers, 7.6 Å apart. With its spins parallel, the net moment is 1.66 μB per formula unit, which counts the spin outside the spheres too.", "This is the lowest state found from seven collinear starts. The list's distances and energies, per Pa, are from rougher runs with fewer k-points, on the structure relaxed from parallel spins. With the full k-points, and relaxed only where that promised a gain, this state lies 8.7 meV per Pa below parallel spins. Relaxing this order promised next to no gain, so its structure is the one to which the parallel start relaxed. The list leaves out further states, from +0.9 up."]}}